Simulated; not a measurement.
{"formula": "K2Ni(CO3)2", "space_group": "R-3m", "property": "relaxed structure and formation energy", "method": {"name": "r²SCAN+U (U = 2.4 eV on Ni)", "program": "dft", "known_error": "On oxides and halides with a U in our tests, it missed measured formation enthalpies by 0.03 eV per atom and volumes by 1% on average. Its competing phases and elements may have used any of our builds. Put on one zero, their energies agreed within 0.13 meV per atom in nine of ten, but about one magnetic run in fifty ended in another state."}, "notes": ["A learned potential took the relaxation's first steps, and DFT finished it. No distortion of lower symmetry was looked for, except any that an order of spins or orbitals brings, so the crystal may be unstable against one.", "The hull is built from a list of measured and predicted phases of these elements, in the same method. Most of those were relaxed by a learned potential and then loosely by DFT, which in a few left the potential's cell as it was.", "The energies of the metals with a U, and of O₂, F₂ and Cl₂, each have a shift that is fitted to measured formation enthalpies.", "The formation energy is relative to bcc K, Ni's fitted energy, graphite and O₂'s fitted energy.", "Our list of phases has no other structure of this formula, so none was compared.", "Its gap is called direct or indirect in the zone of the magnetic cell, which is twice as large as the crystal's primitive cell and folds its bands.", "In our tests on oxides of divalent Mn or Ni, the gap in r²SCAN with a U was mostly too narrow, by up to 1.8 eV.", "r²SCAN+U can choose the wrong magnetic order, or give one to a crystal that really has none."], "values": {"formation_energy_eV_per_atom": -1.745, "energy_above_hull_meV_per_atom": 24, "band_gap_eV": 3.21, "gap_is_direct": false, "least_direct_gap_eV": 3.42, "density_g_per_cm3": 3.27, "volume_Å3_per_atom": 11.86, "magnetic_order": "antiferromagnetic", "kind_of_order_is_decided_in_this_method": true, "net_moment_μB_per_formula_unit": 0.0, "dimensions_of_bonding": 3, "is_polar": false, "nearest_neighbours_Å": {"C–O": 1.29, "Ni–O": 2.09, "K–O": 2.72}, "neighbours": {"K": "9 O (6 at 2.72 and 3 at 2.89 Å), 4 C (3 at 3.10 and 1 at 3.32 Å) and 3 K at 3.32 Å [3 more C at 3.81 Å]", "Ni": "6 O at 2.09 Å [NiO₆ octahedron]", "C": "3 O at 1.29 Å and 4 K (3 at 3.10 and 1 at 3.32 Å)", "O": "1 C at 1.29 Å, 1 Ni at 2.09 Å (C–O–Ni 142°) and 3 K (2 at 2.72 and 1 at 2.89 Å)"}, "shortest_distances_of_other_pairs_Å": {"K–Ni": 3.6}, "lowest_mixture_of_other_formulas": [{"formula": "K2CO3", "space_group": "P2_1/c", "share_of_atoms": 0.545, "formation_energy_eV_per_atom": -1.988, "structure_is_from": "the Materials Project"}, {"formula": "NiCO3", "space_group": "R-3c", "share_of_atoms": 0.455, "formation_energy_eV_per_atom": -1.506, "structure_is_from": "the Materials Project"}], "energy_above_that_mixture_meV_per_atom": 24}, "structure": {"cell": {"a": 5.134, "c": 17.15}, "sites": [["K", "6c", 0, 0, 0.21], ["Ni", "3a", 0, 0, 0], ["C", "6c", 0, 0, 0.4034], ["O", "18h", 0.1449, 0.8551, 0.5942]], "relaxed_in": "r²SCAN+U (U = 2.4 eV on Ni)", "before_relaxation": {"source": "a calculated one from the Alexandria database", "space_group": "R-3m", "cell": {"a": 5.185, "c": 17.66}, "sites": [["K", "6c", 0, 0, 0.2105], ["Ni", "3a", 0, 0, 0], ["C", "6c", 0, 0, 0.4025], ["O", "18h", 0.1449, 0.8551, 0.5951]]}}, "notes_on_the_results": {"notes": ["Through its 6 O, Ni shares corners with 6 C. Through its 3 O, C shares corners with 3 Ni. That count leaves out K.", "Occupations of the d shells' natural orbitals, out of 1 for each spin, with U = 2.4 eV on Ni: Ni, majority 1.00 × 3, 0.99 × 2 and minority 1.00 × 3, 0.11 × 2."]}, "run_times": {"relaxation_and_ground_state": ["The learned potential PET-OMat, first guess at the structure, which DFT may not use (11 atoms): 9 s on 4 vCPUs (AMD EPYC).", "r²SCAN+U single point, 7 runs: from 6 s (11 atoms, 108 k-points, light settings) to 18 s (11 atoms, 320 k-points, spin-polarised) on 4 vCPUs (Intel Xeon), summing to 87 s.", "r²SCAN+U single point, 3 runs (22 atoms, spin-polarised): from 7 s (54 k-points, light settings) to 18 s (160 k-points) on 16 vCPUs (Intel Xeon), summing to 33 s.", "r²SCAN+U relaxation (11 atoms, 108 k-points, spin-polarised, 6 steps): 6 s on 16 vCPUs (Intel Xeon).", "r²SCAN+U single point with band energies, 3 runs (22 atoms, 160 k-points, spin-polarised): from 20 s (bands at 10 k-points) to 28 s (bands at 38 k-points) on 16 vCPUs (Intel Xeon), summing to 72 s.", "Together these used 36 vCPU-minutes."]}}